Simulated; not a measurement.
{"formula": "Ca3InN3", "space_group": "Cmcm", "property": "orbital make-up of the electronic states", "method": {"name": "r²SCAN, with Löwdin's projections of the states", "program": "our DFT code", "known_error": "In our tests on 61 crystals, our DFT code and VASP agreed within 0.05 eV on a centre and 1 point on a share nine times in ten, but another choice of orbitals often changes a share by 10 to 60% of itself, and typically moves a centre by 0.1 eV, or by 0.3 for an early metal's d and 0.7 for a metal's p."}, "notes": ["Our DFT code projects the states on free atoms' orbitals, made orthogonal by Löwdin's method, and our own script averages over energy, so counts and shares are approximate.", "A shell's centre is the mean energy of the middle 80% of its filled states, over all its element's atoms, and its marks are the means around their 10% and 90% points. Its count includes its share of the bonds, so a formally empty shell has one too.", "What a shell has below the lowest energy that is counted, as in the 2s bands of N, O and F, is left out, so its count can be short.", "Energies are from the valence-band top, and states are counted down to −12 eV, or −17 for In 5s. A shell may have gaps between its marks, so its centre is a mean and needn't be a level. Weight in a distant band can pull a mark far out, and the centre too.", "The shares of the highest filled and the lowest empty state are means over any states that are degenerate with them. Those within 0.3 eV can differ, since a flatter band nearby can outweigh that state.", "The rest of the states lies in shells that aren't named, such as most elements' outer s, or in no orbital, as between the atoms. At the lowest empty state it is so large that the named shells are a poor description. Most metals' empty p shells aren't projected on, so their neighbours' counts and shares take in part of that weight.", "The empty d shell of Ca is projected on for the shares, and not for the counts.", "The d shell of Ca is wide enough to take in part of the neighbours' states, so its weight in the filled states can be too high.", "These states are calculated without spin–orbit coupling, which would split In 5p."], "caution": "The crystal's structure or ground state is in some doubt; see the notes after the results.", "structure": {"cell": {"a": 9.132, "b": 10.407, "c": 5.031}, "sites": [["Ca", "4c", 0, 0.1026, 0.25], ["Ca", "8g", 0.2464, 0.3791, 0.25], ["In", "4c", 0, 0.6707, 0.25], ["N", "4c", 0, 0.881, 0.25], ["N", "8g", 0.2227, 0.6233, 0.25]], "relaxed_in": "r²SCAN", "starting_structure": "a calculated one from the Open Quantum Materials Database"}, "values": {"filled_shells": {"In 5s": {"electrons_per_atom": 1.0, "centre_eV": -6.08, "lower_mark_eV": -12.8, "upper_mark_eV": -4.4}, "In 5p": {"electrons_per_atom": 1.3, "centre_eV": -2.41, "lower_mark_eV": -6.1, "upper_mark_eV": -1.5}, "N 2p": {"electrons_per_atom": 4.6, "centre_eV": -1.48, "lower_mark_eV": -3.3, "upper_mark_eV": -0.6}}, "shares_within_0.3_eV_of_the_valence_band_top_percent": {"N 2p": 89, "Ca 3d": 6, "the rest": 4}, "shares_within_0.3_eV_of_the_conduction_band_bottom_percent": {"In 5p": 34, "N 2p": 29, "Ca 3d": 27, "the rest": 9}, "shares_of_the_highest_filled_state_percent": {"N 2p": 93, "Ca 3d": 4, "the rest": 3}, "shares_of_the_lowest_empty_state_percent": {"N 2p": 31, "Ca 3d": 9, "In 5s": 4, "In 5p": 2, "the rest": 54}}, "ground_state": {"method": "r²SCAN", "program": "our DFT code", "energy_above_hull_meV_per_atom": 57, "magnetic_order": "none"}, "notes_on_the_results": {"notes": ["The remaining notes are on the crystal's structure and ground state.", "In r²SCAN, a gap as narrow as this crystal's is often half the real one, or less."]}, "run_times": {"this_property": ["Our DFT code, r²SCAN single point with density of states, 2 runs (14 atoms, 150 k-points, 704-point k-mesh for the density of states): 17 to 19 s each on 16 vCPUs (AMD EPYC).", "Of these, the runs added for the analysis of the shells (methods run: r²SCAN) used 4.5 vCPU-minutes.", "Of these, the runs added for the analysis of the band edges (methods run: r²SCAN) used 5.1 vCPU-minutes.", "A calculation may also rest on runs that weren't added for it."]}}